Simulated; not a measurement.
{"formula": "Sc4C2AsS", "space_group": "P-6m2", "property": "optical response and colour of a metal", "method": {"name": "r²SCAN", "program": "dft", "known_error": "In our tests on 21 metals, its reflectance near 633 nm missed the measured one by 4 percentage points in the median, but by 19 to 28 in copper, TiN and AuAl₂, and in an earlier test by 38 in VN."}, "notes": ["The spectrum is that of independent particles, without local fields or spin–orbit coupling. The free electrons' damping isn't calculated, but taken as 0.1 eV. The transitions between bands are smeared by 0.1 eV, and their lifetimes, which would smooth peaks and dips, are left out.", "A reflectance is a flat surface's at normal incidence, and the colour is that of its mirror reflection in daylight. They and ε are means over polarisations. The film is free-standing and has that mean ε, and the sunlight is AM1.5G. The sphere is far smaller than the wavelength, and a value for a range is a mean over photon energy. The dip is the lowest clear local minimum from 390 to 750 nm, and its place is only rough.", "The lowest plasmon is taken as the first energy at which ε₁ rises through zero with an ε₂ under 2, or under 5 if that zero is sharp. The strongest peak of energy loss can lie far higher. Over 8 eV ε₁ often grazes zero, so the plasmon can be many eV wide, and another zero could have counted. Its energy hasn't been tested against measurement."], "structure": {"cell": {"a": 3.419, "c": 12.506}, "sites": [["Sc", "2g", 0, 0, 0.3589], ["Sc", "2h", "1/3", "2/3", 0.163], ["C", "2i", "2/3", "1/3", 0.2604], ["As", "1a", 0, 0, 0], ["S", "1d", "1/3", "2/3", 0.5]], "relaxed_in": "r²SCAN", "starting_structure": "a calculated one from the Open Quantum Materials Database"}, "values": {"unscreened_plasma_energy_of_free_electrons_eV": 3.64, "least_unscreened_plasma_energy_over_polarisations_eV": 0.25, "polarisation_of_plasmon_and_onset": "across c", "lowest_plasmon_eV": 19.08, "interband_onset_eV": 0.4, "reflectance_percent": {"450 nm": 43, "550 nm": 40, "633 nm": 39, "650 nm": 39}, "permittivity_at_633_nm": {"ε1": 8.0, "ε2": 10}, "dip_in_reflectance": {"wavelength_nm": 720, "reflectance_percent": 38}, "interband_ε2": {"0.5 eV": 1.9, "0.75 eV": 2.1, "1 eV": 4.8, "1.25 eV": 13, "1.5 eV": 10, "2 eV": 10, "3 eV": 7.2, "5 eV": 8.1}, "colour_CIELAB": {"L*": 70, "a*": -3, "b*": -2, "C*": 4}, "sunlight_absorbed_by_an_opaque_piece_percent": 57, "daylight_through_a_10_nm_film_percent": 35, "width_of_hyperbolic_range_eV": 0.59, "absorption_of_a_small_sphere_in_water_um2_per_um3": {"400 to 700 nm": 18, "700 to 1350 nm": 7.4}, "mean_interband_ε2_from_800_to_2500_nm": 6.6}, "ground_state": {"method": "r²SCAN", "program": "dft", "energy_above_hull_meV_per_atom": 64, "magnetic_order": "none"}, "notes_on_the_results": {"notes": ["The free electrons' plasma energy is 3.64 eV (4.5 across c and 0.2 along c). The plasmon is given for light polarised across c, where the crystal conducts best. That polarisation's ε₁ first rises through zero at 0.96 eV, but with an ε₂ of 5.6 that is too damped to count as a plasmon. The lowest zero that is sharp, or has little loss, is the plasmon at 19.08 eV.", "Up to 8 eV, the mean ε₂ of the transitions between bands has local peaks of 13 at 1.3 eV, 15 at 2.5 eV, 8.9 at 4.6 eV and 8.1 at 7.3 eV. For light polarised across c, the ε₂ of the transitions between bands first reaches 1 at 0.40 eV. A clear window, in which it stays under 1 just above the plasmon, is looked for only where the plasmon lies under 5 eV.", "At 633 nm, depending on the polarisation, it reflects 38% across c and 42% along c, a contrast of 4 points.", "Between 0.5 and 5 eV, a small sphere of it in water absorbs with its most prominent peak at 2.94 eV, where its cross-section for each volume is 32 μm² per μm³ and ε is 0.32 + 6.4i for the polarisation that absorbs most. By 5 eV that cross-section has risen further, to 43. The sphere's plasmon needs ε₁ near −3.5 and a small ε₂.", "From 0.3 eV, the lowest energy that is looked at, to 0.89 eV the crystal is hyperbolic: ε₁ is negative for one polarisation and positive for another, and in both larger in size than ε₂. The loss matters least at 0.51 eV, where ε is −57 + 16i across c and 17 + 2.4i along c. Its upper end is set by the negative ε₁, and just beyond it ε is −4.4 + 4.8i across c."]}, "run_times": {"this_property": ["r²SCAN single point with independent-particle optics (8 atoms, 676 k-points, 96 bands, k·p interpolation between the k-points): 66 s on 4 vCPUs (AMD EPYC)."]}}